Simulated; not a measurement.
{"formula": "PdS2O5", "space_group": "Cmcm", "property": "spin–orbit splittings at the band edges", "method": {"name": "r²SCAN with spin–orbit coupling", "program": "dft", "known_error": "In our tests on 11 semiconductors with no atom heavier than tellurium, r²SCAN's split-off energies were typically 5% under the measured ones (in Carrier and Wei, arXiv:cond-mat/0403409), while its gaps are usually too narrow, and its spin splittings have had only one test against measurement (Sakano et al., arXiv:1205.3005)."}, "notes": ["The bands, and so the gap, were made self-consistent with spin–orbit coupling, with no atom moved.", "The crystal has an inversion, which with time reversal keeps every level twofold, so no band's spins are split.", "Coordinates of k are in the reciprocal axes of the conventional cell."], "caution": "The crystal's structure or ground state is in some doubt; see the notes after the results.", "structure": {"cell": {"a": 11.505, "b": 6.302, "c": 6.26}, "sites": [["Pd", "4a", 0, 0, 0], ["S", "8g", 0.1302, 0.3534, 0.25], ["O", "4c", 0, 0.4749, 0.25], ["O", "16h", 0.1263, 0.2174, 0.0525]], "relaxed_in": "r²SCAN+rVV10", "starting_structure": "a guess, made by putting other elements into another crystal's structure, and relaxing or resizing it with learned potentials"}, "values": {"r²SCAN_gap_without_the_coupling_eV": 0.89, "r²SCAN_gap_with_the_coupling_eV": 0.88, "valence_top_at": "near k = (0, 0.61, 0)", "conduction_bottom_at": "near k = (0, 0.44, 0)", "valence_spin_splitting_meV": 0, "valence_spin_splitting_coefficient_α_eV_Å": 0, "conduction_spin_splitting_meV": 0, "conduction_spin_splitting_coefficient_α_eV_Å": 0}, "ground_state": {"method": "r²SCAN+rVV10", "program": "dft", "energy_above_hull_meV_per_atom": 93, "magnetic_order": "none"}, "notes_on_the_results": {"notes": ["Without the coupling, neither edge is a threefold level that lies clear of the other bands, so no split-off energy is given.", "The remaining notes are on the crystal's structure and ground state.", "The crystal's relaxation moved far from the starting structure.", "The crystal's relaxation began in space group C2/c with 16 atoms in the primitive cell, and ended within 0.03 Å of the higher symmetry of space group Cmcm.", "In our tests on compounds of Rh, Ir, Pd, Pt or Au with oxygen or a halogen, so narrow a gap in r²SCAN+rVV10 was typically 45 to 65% narrower than HSE06's, which may itself be too wide."]}, "run_times": {"this_property": ["r²SCAN single point, 2 runs (16 atoms): 8 s (36 k-points) and 16 s (180 k-points) on 4 vCPUs (AMD EPYC).", "r²SCAN single point with band energies (16 atoms, 5×5×5 k-mesh, bands at 124 k-points): 15 s on 16 vCPUs (AMD EPYC).", "r²SCAN single point with band energies, 2 runs (16 atoms, 5×5×5 k-mesh): 17 s (bands at 28 k-points) and 19 s (bands at 10 k-points) on 4 vCPUs (AMD EPYC).", "r²SCAN+SOC single point with band energies (16 atoms, 72 k-points, with a search for the band edges over many further k-points): 9 s on 16 vCPUs (AMD EPYC).", "Together these used 10 vCPU-minutes."]}}